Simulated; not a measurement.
{"formula": "Y2Co3Ga", "space_group": "P6_3/mmc", "property": "magnetic moments under pressure", "method": {"name": "r²SCAN, from cells of slightly less and more volume with the shape and atoms relaxed, at 0 K", "program": "dft", "known_error": "In our tests of r²SCAN on three strongly magnetic metals, the net moment's fall with pressure was within 12% of the measured one in two of them, but three times too small in YFe₂, and in 29 crystals whose d ln m/d ln V was 1 or more, another meta-GGA found no magnetic order in half, and typically differed by a factor of two in the rest."}, "notes": ["The remaining notes are on the crystal's structure and ground state.", "r²SCAN puts the magnetic metals Cr, Fe and Co too low in energy beside many of their compounds, so one that has been made can seem unstable, most of all where that element is among its competing phases.", "r²SCAN can give a metal moments that are too large, or that the real one lacks, and can choose the wrong order."], "structure": {"cell": {"a": 5.137, "c": 8.709}, "sites": [["Y", "4f", "1/3", "2/3", 0.0702], ["Co", "6h", 0.8275, 0.655, 0.25], ["Ga", "2a", 0, 0, 0]], "relaxed_in": "r²SCAN", "starting_structure": "a calculated one from the Alexandria database"}, "values": {"log_moment_slope_with_log_volume": 1.0, "hydrostatic_bulk_modulus_GPa": 99.9}, "ground_state": {"method": "r²SCAN", "program": "dft", "energy_above_hull_meV_per_atom": 70, "magnetic_order": "ferromagnetic"}, "notes_on_the_results": {"notes": ["With 2% less and more volume (steps of 0.02 in ln V), and the shape and atoms relaxed, in the same magnetic order, the pressure changes by +2.08 and −1.92 GPa, which is a bulk modulus of 99.9 GPa. Each 1% of volume changes a by 0.27% and c by 0.45%.", "The integral of the spin density's size, which is 1.13 μB per atom, changes by −2.07% when squeezed and by +1.93% when stretched, so d ln m/d ln V is 1.00. The net moment changes by −0.011 and +0.003 μB per formula unit."]}, "run_times": {"this_property": ["r²SCAN relaxation in a fixed cell, 5 runs (12 atoms, 600 k-points, spin-polarised): from 12 s to 39 s (both of those: 3 steps) on 16 vCPUs, summing to 2.1 min."]}}